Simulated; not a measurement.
{"formula": "Ba3Ag3In2", "space_group": "Cmcm", "property": "plasma frequency and Fermi velocity", "method": {"name": "r²SCAN", "program": "The DFT code and BoltzTraP2 26.3.1", "known_error": "In our tests on 28 metals, its plasma frequencies missed the measured ones by 13% in the median and were mostly too high, most of all in the magnets Fe and FeSn, at 1.7 and 2.6 times the measured."}, "notes": ["BoltzTraP2 interpolated the bands from 1396 irreducible k-points. The sums over the Fermi surface are at 300 K, without spin–orbit coupling. The plasma frequency is Drude's, unscreened. All electrons are taken to have one mean free path λ, which isn't calculated. Correlations that make electrons heavier are left out."], "structure": {"cell": {"a": 5.055, "b": 12.371, "c": 16.407}, "sites": [["Ba", "4c", 0, 0.1152, 0.25], ["Ba", "8f", 0, 0.4091, 0.1036], ["Ag", "4c", 0, 0.8078, 0.25], ["Ag", "8f", 0, 0.1154, 0.0362], ["In", "8f", 0, 0.2951, 0.5917]], "relaxed_in": "r²SCAN", "starting_structure": "a calculated one from the Alexandria database"}, "values": {"plasma_frequency_eV": 2.18, "rms_fermi_velocity_1e5_m_per_s": 2.86, "resistivity_times_mean_free_path_1e-16_ohm_m2": 32.3, "lowest_plasma_frequency_eV": 1.99, "highest_plasma_frequency_eV": 2.36, "resistivity_times_mean_free_path_along_best_axis_1e-16_ohm_m2": 26.2, "resistivity_times_mean_free_path_along_worst_axis_1e-16_ohm_m2": 37.8}, "ground_state": {"method": "r²SCAN", "program": "dft", "energy_above_hull_meV_per_atom": 73, "magnetic_order": "none"}, "notes_on_the_results": {"notes": ["The plasma frequency is 2.36 eV along c, 2.18 along a and 1.99 along b, with a root mean square of 2.18. On their own k-mesh, these sums have 0.72 states per eV and atom at the Fermi level.", "The resistivity times λ is 26.2 × 10⁻¹⁶ Ω m² along c, 35.3 along a and 37.8 along b, with a harmonic mean of 32.3."]}, "run_times": {"this_property": ["r²SCAN single point with band energies, 10 runs (16 atoms, 96 k-points): from 16 s (bands at 42 k-points) to 2.8 min (bands at 698 k-points) on 16 vCPUs, summing to 14 min.", "BoltzTraP2, band interpolation and Boltzmann transport, 5 runs (16 atoms, 10 bands): from 3 s (42 irreducible k-points) to 11 s (1,396 irreducible k-points) on 4 vCPUs, summing to 24 s.", "Together these used 3.8 vCPU-hours."]}}